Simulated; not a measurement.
{"material": "amorphous Al₄₉Si₂₈Hf₂₃ oxynitride with 43% N", "nominal_atomic_percent": {"Al": 20.05, "Hf": 9.41, "N": 25.41, "O": 33.68, "Si": 11.45}, "how_its_cells_were_made": "The learned potential PET-MAD-S 1.6 cooled 6 melts of about 100 atoms (starting temperature 3700 to 4400 K) at 81 to 96 K/ps, with its pressure corrected to DFT's, to 45% of their starting temperature, and then to 300 K in a few ps. VASP, in r²SCAN+rVV10 without spin, then relaxed each glass's atoms and volume at 0 K. Springs kept the hot anions from pairing. So fast a quench leaves more disorder than a real glass has, and the composition may really crystallise or unmix.", "cell": "Number 2 of 6. One cell's values scatter about the glass's.", "atoms_in_the_cell": {"Al": 21, "Hf": 9, "N": 25, "O": 34, "Si": 11}, "structure": {"method": "A learned potential's quench, last relaxed in r²SCAN+rVV10 by our DFT code.", "cubic_cell_side_angstrom": 10.494, "positions_angstrom": {"Al": [[7.9, 0.82, 8.26], [7.23, 9.27, 9.84], [2.89, 9.88, 0.29], [2.46, 9.61, 7.5], [3.31, 7.63, 8.85], [6.87, 8.96, 3.75], [6.59, 5.94, 6.54], [10.16, 5.55, 2.15], [8.15, 0.45, 1.48], [1.22, 3.74, 10.11], [3.01, 4.62, 1.96], [0.1, 0.29, 9.44], [7.57, 6.75, 0.32], [5.18, 3.86, 4.34], [6.99, 9.11, 6.67], [4.22, 9.93, 2.62], [1.54, 1.87, 1.16], [4.11, 2.23, 1.88], [4.98, 7.3, 0.95], [2.32, 6.56, 5.99], [0.54, 6.6, 10.01]], "Hf": [[9.69, 7.72, 4.88], [1.2, 2.14, 7.39], [10.26, 5.02, 7.1], [2.14, 7.09, 2.87], [7.39, 4.13, 1.51], [1.45, 0.22, 3.83], [6.63, 1.31, 4.16], [4.44, 8.7, 5.39], [1.71, 3.47, 4.22]], "N": [[0.84, 10.42, 7.7], [2.95, 7.89, 7.03], [6.5, 5.14, 8.23], [1.35, 4.16, 8.31], [8.57, 2.14, 4.52], [10.24, 6.61, 8.42], [6.96, 2.25, 8.81], [2.64, 3.33, 0.77], [3.46, 9.49, 9.09], [1.48, 5.14, 2.94], [4.02, 0.01, 6.78], [8.64, 3.73, 7.24], [6.03, 5.62, 0.51], [3.24, 2.55, 7.43], [6.44, 9.95, 8.26], [0.67, 1.93, 9.93], [9.15, 1.09, 6.93], [8.88, 8.83, 6.93], [6.32, 10.0, 5.24], [0.11, 9.65, 5.02], [3.69, 3.51, 3.3], [0.61, 2.07, 2.94], [2.86, 0.67, 1.67], [2.28, 1.54, 5.23], [0.27, 3.26, 5.85]], "O": [[4.87, 7.16, 9.5], [0.58, 6.35, 5.72], [8.17, 4.12, 10.1], [3.67, 6.28, 1.78], [2.16, 7.1, 10.0], [5.96, 7.65, 6.49], [3.97, 8.81, 1.22], [5.23, 8.51, 3.36], [6.69, 8.25, 0.76], [3.12, 7.15, 4.54], [8.41, 6.39, 6.61], [7.93, 7.71, 4.16], [0.34, 5.09, 0.44], [3.22, 9.77, 4.11], [1.09, 9.68, 10.45], [5.63, 2.75, 0.79], [1.35, 8.96, 2.36], [7.5, 10.36, 2.95], [4.67, 1.13, 9.48], [10.45, 7.06, 3.18], [3.93, 4.93, 8.84], [5.11, 2.24, 5.36], [5.75, 5.14, 5.3], [6.81, 0.39, 0.31], [5.15, 0.96, 2.77], [9.29, 4.16, 2.86], [8.47, 2.13, 1.8], [9.66, 10.14, 1.57], [2.89, 4.93, 6.26], [6.47, 3.38, 3.23], [8.42, 5.94, 1.58], [10.13, 7.66, 0.62], [8.85, 10.31, 9.47], [7.89, 7.63, 9.2]], "Si": [[5.37, 5.56, 9.39], [8.9, 7.4, 7.9], [2.99, 4.19, 7.74], [7.57, 3.83, 8.59], [6.03, 1.73, 10.1], [9.43, 2.56, 3.11], [9.15, 2.58, 6.05], [0.21, 9.02, 1.2], [10.02, 10.12, 6.58], [3.76, 1.61, 6.11], [4.75, 10.4, 8.39]]}}, "density": {"method": "The volume that VASP's r²SCAN+rVV10 gave after the learned potential's quench.", "known_error": "It was 4% from the measured density (root mean square) in 45 oxide glasses and dense films.", "g_per_cm3": 4.85}, "thermal_conductivity": {"method": "Calculated by the harmonic theory of Allen and Feldman, in r²SCAN+rVV10 without spin, by our plane-wave PAW DFT code. That relaxed the cell's atoms again at its volume, to 0.003 eV/Å, and found its force constants by perturbation theory, at 500 eV and Γ. They were interpolated to 4×4×4 wavevectors, with the long-ranged forces of the Born charges. A mode's diffusivity sums its couplings to the others by the heat flux, and we gave that sum's delta function a Gaussian's standard deviation of 1.5 meV, which is four spacings of the lower half of the modes. The modes have Bose–Einstein statistics, and the structure is frozen at every temperature. Anharmonicity, the long free paths of sound waves, any electrons' heat and a film's interfaces are left out.", "known_error": "It usually reads low, and it failed its check on films. For about 55 bulk oxide glasses at room temperature, it gave a median 0.8 of the measured value, and 0.65 to 1.1 for eight in ten. About a quarter of those were measured as diffusivities, which we multiplied by our own heat capacities. For 19 oxide and nitride films the median was 0.8 too, but that range was 0.5 to 1.6, and it predicted the changes between one laboratory's films no better than assuming none. In–Zn and In–Ga–Zn oxides read 0.45 to 0.75, and no oxide of Hf or Zr could be checked. Other temperatures are nearly unchecked, and the cold values can be much lower still, as Si₃N₄'s was at 100 K.", "at_300_k_w_per_m_k": 0.951, "along_x_y_and_z_at_300_k_w_per_m_k": [0.946, 1.03, 0.876], "by_temperature_w_per_m_k": {"100 K": 0.374, "150 K": 0.579, "200 K": 0.739, "250 K": 0.86, "300 K": 0.951, "400 K": 1.07, "500 K": 1.14, "600 K": 1.18}}, "dielectric_response": {"method": "Perturbation theory in r²SCAN+rVV10 by our DFT code, on a shifted 2×2×2 mesh, with the ions' part from the harmonic modes at Γ. One soft mode can dominate that part in a cell.", "known_error": "These weren't themselves checked against measurements. In 356 oxide cells both constants were a median 2% above those of a method in VASP, whose static constant erred by about 25% against measured oxides. That one was 1.6 to 1.8 times too high for five of nine films with much La or Zr, and only 0.4 to 0.6 of the four highest measured constants, those of Nb₂O₅, SrTa₂O₆, LaLuO₃ and a bismuth borate.", "electronic_dielectric_constant": 3.87, "static_dielectric_constant": 13.1, "mean_born_charges_e": {"Al": 2.77, "Hf": 4.51, "N": -2.49, "O": -2.11, "Si": 3.19}}, "run_times": ["r²SCAN+rVV10 relaxation, perturbation theory with a field and Allen–Feldman sums in our DFT code (100 atoms): 412 s on 16 vCPUs (AMD EPYC)."]}